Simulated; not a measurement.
{"formula": "Sr3Ti2O7", "space_group": "I4/mmm", "property": "point defect", "of": {"defect": "interstitial Ti"}, "method": {"name": "DD-RSH-CAM supercell at one k-point, with the atoms relaxed from where r²SCAN left them after a search in PBEsol, and corrected for its size, with r²SCAN's changes of energy in a larger supercell of 240 atoms", "program": "VASP 6.6.1, with our DFT code for the band gap and the permittivities, and pydefect 0.10.1 for the correction", "known_error": "This sort of defect wasn't checked systematically, but donors' levels deeper than 0.1 eV were 0.4 eV from measured ones on average, and anion vacancies' 0.2 eV; those tests had no larger supercell and no relaxation in the hybrid."}, "notes": ["Charges from +4 to +2 were calculated, in a supercell of 108 atoms whose images lie 11.7 Å apart. There, at one mean-value k-point, away from Γ, VASP relaxed 19 defect structures with PBEsol, and then, with r²SCAN, the best at each charge that the defect held. A relaxation stops, often at its first step in the second functional, once it is predicted to gain under 4 meV more in the first or 8 meV in the second, and that gain is counted. One that runs out of steps may have up to 50 meV left. The size correction (after Kumagai and Oba) uses a static permittivity of 28 to 183 by axis.", "VASP then relaxed the perfect cell and four of the defect's structures in DD-RSH-CAM, on the same lattice. The perfect cell's atoms moved by up to 0.03 Å, which gained 0.15 eV, and the defect's structures were given the same moves beforehand. The valence-band top is the perfect cell's highest level, moved by r²SCAN's step from its k-point to the true top. The gap of 4.66 eV is DD-RSH-CAM's by our DFT code on r²SCAN's structure, plus the 0.04 eV by which relaxing widened it at the cell's k-point. DD-RSH-CAM's share of exact exchange falls from 100% at short range to 20% at long range, which is the inverse of the crystal's electronic permittivity, and is half way between at 0.3 Å. Where a band edge is made of d levels whose shell isn't full, DD-RSH-CAM's gap can be far too wide: by 1 to 3 eV in the monoxides from MnO to NiO (Liu et al., 2020, J. Phys.: Condens. Matter 32, 015502). In our tests it is 0.7 eV too wide in TiO₂, whose shell is empty, and in LiCoO₂, whose cobalt has no moment, it is 6.5 eV where HSE06 gives 4.2.", "Only its likeliest places were calculated, so a lower one may have been missed. Only the nearest neighbours are listed, so longer bonds may be left out.", "A shallow level's depth isn't the hybrid's own, since the model takes its mass and permittivity from the study in r²SCAN.", "The remaining notes are on the crystal's structure and ground state.", "The gap in r²SCAN is typically 20 to 30% too narrow, by our tests."], "caution": "Some of these results are doubtful; see the notes after them.", "values": {"host_band_gap_eV": 4.66, "stable_charges": null, "transition_levels": [{"charges": "+4/+2", "above_valence_band_eV": null, "below_conduction_band_eV": null}, {"charges": "+2/+1", "above_valence_band_eV": null, "below_conduction_band_eV": null}, {"charges": "+1/0", "above_valence_band_eV": 4.66, "below_conduction_band_eV": 0.0, "kind": "shallow donor"}]}, "structure": {"cell": {"a": 3.902, "c": 20.343}, "sites": [["Sr", "2a", 0, 0, 0], ["Sr", "4e", 0, 0, 0.1843], ["Ti", "4e", 0, 0, 0.4024], ["O", "2b", 0, 0, 0.5], ["O", "4e", 0, 0, 0.3064], ["O", "8g", 0, 0.5, 0.0961]], "relaxed_in": "r²SCAN", "starting_structure": "a measured one from the Crystallography Open Database"}, "ground_state": {"method": "r²SCAN", "program": "our DFT code", "energy_above_hull_meV_per_atom": 0, "magnetic_order": "none"}, "notes_on_the_results": {"notes": ["A carrier that is widely spread in r²SCAN isn't shown to be localised in the hybrid. In so small a cell its exchange with itself and the size correction then make its level too deep, so that isn't settled.", "With r²SCAN, VASP also relaxed the states that are stable or nearly so in a larger supercell, of 240 atoms whose images lie 15.3 Å apart, and corrected them likewise. That changed their energies by +0.04 eV at +4. DD-RSH-CAM wasn't run in that cell, and its energies at those charges are given the same changes.", "As the Fermi level rises through the gap, the defect's charge seems to go from +4 to +2, then +1, then 0. (+4/+2) isn't settled, and came out 4.52 eV above the valence-band top and 0.14 eV below the conduction-band bottom. It takes more than one electron at once (negative U), and there the charge +3 lies 0.13 eV higher by a hydrogen-like estimate. (+2/+1) is shallow: no supercell had that charge, and a hydrogen-like model with a calculated band mass of 0.66 free-electron masses binds it by under 0.01 eV. (+1/0) is shallow: no supercell had that charge, and a hydrogen-like model with a calculated band mass of 0.66 free-electron masses binds it by under 0.01 eV. No negative state was found to be stable in the gap.", "Counting from the valence-band top, the study from r²SCAN's energies, in HSE06's gap of 3.4 eV, has (+4/+3) shallow, about 0.016 eV from the conduction-band bottom by a hydrogen-like model; (+3/+2) shallow, under 0.01 eV from the conduction-band bottom by a hydrogen-like model; (+2/+1) shallow, under 0.01 eV from the conduction-band bottom by a hydrogen-like model; (+1/0) shallow, under 0.01 eV from the conduction-band bottom by a hydrogen-like model.", "At a charge of +4, it has 5 O at 1.79 to 2.17 Å, and 2 O atoms have moved 0.8 Å towards it. At a charge of +2, it has 4 O at 1.93 Å, and 2 Sr atoms have moved 0.7 Å away from it.", "The defect's own relaxation in DD-RSH-CAM gained 0.18 eV at +4, 0.07 eV at +3 and 0.06 eV at +2.", "Where Ti has a partly filled d or f shell, its levels are less sure, since its starting structures and spins come from semilocal functionals, and a hybrid too can misplace such a shell. No run was made at a charge of +1 and 0, so a deeper state there isn't ruled out. No run was made at a negative charge, since the search stops where PBEsol shows no level of the defect's own for more electrons, so such a state isn't ruled out.", "These further numbers aren't settled. Another state at a charge of +3 isn't counted, since some of the charge is in a band. If it is counted, then by DD-RSH-CAM's own states, at +4, +3 and +2, (+4/+3) lies 0.20 eV below the conduction-band bottom, and (+3/+2) lies 0.09 eV below the conduction-band bottom. The energy of so spread an electron depends on the cell. At its one k-point, the perfect crystal's lowest empty level lies 0.18 eV above the conduction-band bottom, and the electron gains up to 0.32 eV by exchange with itself."]}, "run_times": {"this_property": ["Our DFT code, r²SCAN DFPT permittivity and Born charges with their ground state (12 atoms, 100 k-points, further k-points of its own for the field's response): 11 s on 16 vCPUs (AMD EPYC).", "Our DFT code, RPA@r²SCAN dielectric matrix at one q-point with its ground state (12 atoms, 9 k-points, 646 empty bands, 150 eV screening cutoff): 6 s on 16 vCPUs (AMD EPYC).", "Our DFT code, DD-RSH-CAM single point (12 atoms, 64 k-points): 10 min on 16 vCPUs (Intel Xeon).", "Our DFT code, DD-RSH-CAM's screened stand-in single point with band energies (12 atoms, 64 k-points, bands at 4 k-points): 22 min on 16 vCPUs (Intel Xeon).", "Our DFT code, r²SCAN single point (12 atoms, 64 k-points): 7 s on 4 vCPUs (AMD EPYC).", "Our DFT code, HSE06 single point with band energies (12 atoms, 64 k-points, bands at 4 k-points): 12 min on 16 vCPUs (AMD EPYC).", "Our DFT code, r²SCAN single point with band energies (12 atoms, 144 k-points, bands at 4 k-points): 9 s on 4 vCPUs (AMD EPYC).", "Our DFT code, r²SCAN DFPT Γ-point phonons, permittivity and Born charges with their ground state (12 atoms, 100 k-points, further k-points of its own for the field's response): 16 s on 16 vCPUs (AMD EPYC).", "pydefect, finite-size charge corrections, 28 runs: 2 to 5 s each on 4 vCPUs, summing to 81 s.", "Its runs, timed or not, include those on the perfect crystal, and the semilocal search for the defect's structures."]}}